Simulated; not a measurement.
{"formula": "K3SbSeS3", "space_group": "R3c", "property": "refractive index and optical absorption", "method": {"name": "r²SCAN+rVV10 by independent particles, moved to HSE06's gap, without excitons, local fields, phonons or spin–orbit coupling", "program": "dft", "known_error": "In our tests on 54 crystals with direct gaps over 1.2 eV, it missed the refractive index measured below the gap by 3% on average, while Abbe numbers were about a quarter too high, and absorption near the edge was often only half the measured."}, "notes": ["If p, d or f levels of Sb form a band edge, spin–orbit coupling mixes them, which can brighten a weak or forbidden transition, though not one that parity forbids, and can shrink the spread between polarisations.", "The onsets share the error of HSE06's gap. In our tests on 150 semiconductors to which it gave 1 to 4 eV, HSE06 missed the measured gap by 0.3 eV on average, and was up to about 1 eV too narrow in ionic ones.", "The remaining notes are on the crystal's structure and ground state.", "The gap in r²SCAN+rVV10 is typically 20 to 30% too narrow, by our tests."], "caution": "Some of these results are doubtful; see the notes after them.", "values": {"refractive_index_at_long_wavelengths": 2.05, "electronic_permittivity": 4.21, "refractive_index_at_589_nm": 2.15, "refractive_index_at_589_nm_by_polarisation": {"across c": 2.12, "along c": 2.21}, "birefringence_at_long_wavelengths": 0.064, "birefringence_at_589_nm": 0.087, "abbe_number": 13, "onset_of_direct_absorption_at_1_per_μm_eV": 3.37, "onset_above_band_gap_eV": 0.24, "onset_of_direct_absorption_at_10_per_μm_eV": 3.62, "direct_absorption_at_589_nm_per_μm": 0, "efficiency_of_an_ideal_solar_cell_0.5_μm_thick_by_direct_absorption_percent": 1.8}, "structure": {"cell": {"a": 11.052, "c": 13.24}, "sites": [["K", "18b", 0.0091, 0.4648, 0], ["Sb", "6a", 0, 0, 0.0052], ["Se", "6a", 0, 0, 0.1933], ["S", "18b", 0.1944, 0.4366, 0.6122]], "relaxed_in": "r²SCAN+rVV10", "starting_structure": "a calculated one, made by putting other elements into a structure from the Materials Project or the Crystallography Open Database and relaxing it with the learned potential PET-OMat"}, "ground_state": {"method": "r²SCAN+rVV10", "program": "dft", "energy_above_hull_meV_per_atom": 0, "magnetic_order": "none"}, "notes_on_the_results": {"notes": ["Every transition is moved up by 0.72 eV, which makes the least direct gap 3.13 eV, as in HSE06. That is also its band gap.", "The transition across r²SCAN+rVV10's least direct gap, at Γ, is forbidden or nearly so: its Kane energy 2|p|²/m is under 0.01 eV. The first transition at that point whose mean Kane energy is 1 eV or more lies 0.41 eV higher.", "Some polarisation reaches 1 per μm at 3.32 eV, and at 3.49 eV all of them do, a spread of 0.17 eV. By axis, it is first reached at 3.49 eV across c and 3.32 eV along c.", "Up to 10 eV, the mean ε₂, smoothed by 0.1 eV, has peaks of 4.4 at 3.8 eV, 10 at 6.3 eV and 6.4 at 8.3 eV.", "Sunlight (AM1.5G) offers 1.3 mA/cm² above the band gap of 3.13 eV, of which a film 500 nm thick on a mirror, with no reflection at its front, absorbs 0.7. With only the radiative loss of a perfect absorber with that gap, a film's efficiency would be 1.8%.", "Spin–orbit coupling, which is left out, narrows the least direct gap by 0.06 eV, and may move the onsets by as much."]}, "run_times": {"this_property": ["HSE06 single point with band energies (16 atoms, 3×3×3 k-mesh, bands at 4 k-points): 93 s on 16 vCPUs (Intel Xeon).", "r²SCAN+rVV10 single point with independent-particle optics (16 atoms, 54 k-points, 159 bands, k·p interpolation between the k-points): 1.7 min on 4 vCPUs (Intel Xeon).", "r²SCAN+rVV10 single point with independent-particle optics (16 atoms, 54 k-points, 1 k-point for the optics, 30 empty bands): 59 s on 4 vCPUs (Intel Xeon).", "Together these used 35 vCPU-minutes."]}}